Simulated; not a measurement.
{"formula": "Cs2BaHgBr6", "space_group": "P2_1/c", "property": "Bader charges", "method": {"name": "r²SCAN+rVV10, with Bader's analysis of the density", "program": "our DFT code", "known_error": "In our tests on over 100 crystals, our DFT code's and VASP's mean charges of an element differed by 0.01 e in the median, and by about 0.3 e at most, in perchlorates, where our DFT code's match a calculation with all the electrons."}, "notes": ["A Bader charge is not an oxidation state: in a salt it's usually smaller, and in an alloy it also counts how the atoms share the space.", "Our own script averages the atoms' charges, and gives any maximum of the density on a bond between two like atoms of a non-metal or metalloid to those atoms.", "The values leave out spin–orbit coupling.", "The remaining notes are on the crystal's structure and ground state.", "The gap of a halide in r²SCAN+rVV10 is typically 25 to 35% too narrow, by our tests."], "structure": {"cell": {"a": 7.943, "b": 8.364, "c": 14.068, "beta": 123.64}, "sites": [["Cs", "4e", 0.2753, 0.0684, 0.7522], ["Ba", "2a", 0, 0, 0], ["Hg", "2d", 0.5, 0, 0.5], ["Br", "4e", 0.1957, 0.005, 0.2649], ["Br", "4e", 0.2425, 0.681, 0.0349], ["Br", "4e", 0.3589, 0.2121, 0.0368]], "relaxed_in": "r²SCAN+rVV10", "starting_structure": "a calculated one from the Alexandria database"}, "values": {"mean_charges_e": {"Cs": 0.86, "Ba": 1.54, "Hg": 0.82, "Br": -0.68}, "mean_basin_volumes_Å3": {"Cs": 40.3, "Ba": 27.6, "Hg": 20.9, "Br": 42.4}}, "ground_state": {"method": "r²SCAN+rVV10", "program": "our DFT code", "energy_above_hull_meV_per_atom": 61, "magnetic_order": "none"}, "run_times": {"this_property": ["Our DFT code, r²SCAN+rVV10 single point with Bader charges (20 atoms, 60 k-points): 26 s on 16 vCPUs (Intel Xeon)."]}}